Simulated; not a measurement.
{"series": "Core levels after adsorption of MeCHO on hydroxylated crystalline oxides", "what_changes": "the oxide", "about": "These values are gathered from the members' own records, and the series may have further members that aren't given here. A pair of members is compared in the methods that have both. The methods disagree on it if two put it in opposite orders, each by more than any stated margin, and it's otherwise too close to tell if one is within that margin. Signs are counted likewise. A percentage is null where the mean size is within the margin. Agreement between methods doesn't show that they're right.", "quantities": [{"quantity": "O 1s binding energy from the clean face's vacuum level, in eV", "methods_and_checks": ["Plane-wave PAW DFT in VASP 6.6.1, as the difference of total energies with and without a core hole, corrected on a surface for the hole's periodic images. Each functional takes the same structure, which r²SCAN+rVV10 in our DFT code relaxed, mostly from a learned potential's proposal. Each element's binding energies are tied to one measured line, so the functionals' agreement on their size shows little, and it's their changes between members that test them. The runs have a frozen core, and on our test molecules r²SCAN's 2p shifts of Al, Si, P and S were on average 6 to 7% larger than all-electron PySCF's, by up to 0.6 eV, and some metals' were off by as large a share or more. A small shift whose initial- and final-state parts nearly cancel can be off by a larger one. A member with unlike atoms of an element gives the sort that its note names. Unless the quantity names an element, that atom can be of another element from one member to the next, as the one that binds comes first. Outside metals each face has its own zero, its vacuum level, so a change of binding energy between faces includes that of their potentials, and spectra wouldn't show it as it stands. Members can differ in their site and coverage, and their own records have the known errors."], "members": [{"member": "α-cristobalite SiO₂(101) with 4.9 single silanols per nm²", "note": "1s of O in MeCHO (which has no bond to the surface), bonded to C; its own record has a doubt; its sort is unchecked against measurements. Its energy was slow to settle, probably as electrons drifted into a level that the hole pulls down, so every functional's value may include some or all of that transfer.", "HSE06": 538.92, "PBEsol": 538.95}, {"member": "hydroxylated anatase TiO₂(001), with 4.7 terminal OH per nm²", "note": "1s of O in MeCHO, bonded to C, and to Ti of the surface; its own record has a doubt. Its energy was slow to settle, probably as electrons drifted into a level that the hole pulls down, so every functional's value may include some or all of that transfer.", "HSE06": 538.43, "PBEsol": 538.34}, {"member": "hydroxylated monoclinic ZrO₂(-111), with 4.5 bridging OH per nm²", "note": "1s of O in MeCHO, bonded to C, and to Zr of the surface; its sort is unchecked against measurements", "r²SCAN": 535.46, "HSE06": 535.42, "PBEsol": 535.56}, {"member": "hydroxylated monoclinic HfO₂(-111), with 2.3 terminal OH and 2.3 bridging OH per nm²", "note": "1s of O in MeCHO, bonded to C, and to Hf of the surface; its sort is unchecked against measurements", "r²SCAN": 535.69, "HSE06": 535.65, "PBEsol": 535.79}]}, {"quantity": "shift from free MeCHO's O bonded to C, in eV", "methods_and_checks": ["Plane-wave PAW DFT in VASP 6.6.1, as the difference of total energies with and without a core hole, corrected on a surface for the hole's periodic images. Each functional takes the same structure, which r²SCAN+rVV10 in our DFT code relaxed, mostly from a learned potential's proposal. Each element's binding energies are tied to one measured line, so the functionals' agreement on their size shows little, and it's their changes between members that test them. The runs have a frozen core, and on our test molecules r²SCAN's 2p shifts of Al, Si, P and S were on average 6 to 7% larger than all-electron PySCF's, by up to 0.6 eV, and some metals' were off by as large a share or more. A small shift whose initial- and final-state parts nearly cancel can be off by a larger one. A member with unlike atoms of an element gives the sort that its note names. Unless the quantity names an element, that atom can be of another element from one member to the next, as the one that binds comes first. Outside metals each face has its own zero, its vacuum level, so a change of binding energy between faces includes that of their potentials, and spectra wouldn't show it as it stands. Members can differ in their site and coverage, and their own records have the known errors."], "members": [{"member": "α-cristobalite SiO₂(101) with 4.9 single silanols per nm²", "note": "1s of O in MeCHO (which has no bond to the surface), bonded to C; counted from free MeCHO's O bonded to C; its own record has a doubt; its sort is unchecked against measurements. Its energy was slow to settle, probably as electrons drifted into a level that the hole pulls down, so every functional's value may include some or all of that transfer.", "HSE06": 0.46, "PBEsol": 0.39}, {"member": "hydroxylated anatase TiO₂(001), with 4.7 terminal OH per nm²", "note": "1s of O in MeCHO, bonded to C, and to Ti of the surface; counted from free MeCHO's O bonded to C; its own record has a doubt. Its energy was slow to settle, probably as electrons drifted into a level that the hole pulls down, so every functional's value may include some or all of that transfer.", "HSE06": -0.03, "PBEsol": -0.22}, {"member": "hydroxylated monoclinic ZrO₂(-111), with 4.5 bridging OH per nm²", "note": "1s of O in MeCHO, bonded to C, and to Zr of the surface; counted from free MeCHO's O bonded to C; its sort is unchecked against measurements", "r²SCAN": -3.0, "HSE06": -3.04, "PBEsol": -3.0}, {"member": "hydroxylated monoclinic HfO₂(-111), with 2.3 terminal OH and 2.3 bridging OH per nm²", "note": "1s of O in MeCHO, bonded to C, and to Hf of the surface; counted from free MeCHO's O bonded to C; its sort is unchecked against measurements", "r²SCAN": -2.76, "HSE06": -2.8, "PBEsol": -2.77}]}, {"quantity": "C 1s binding energy from the clean face's vacuum level, in eV", "methods_and_checks": ["Plane-wave PAW DFT in VASP 6.6.1, as the difference of total energies with and without a core hole, corrected on a surface for the hole's periodic images. Each functional takes the same structure, which r²SCAN+rVV10 in our DFT code relaxed, mostly from a learned potential's proposal. Each element's binding energies are tied to one measured line, so the functionals' agreement on their size shows little, and it's their changes between members that test them. The runs have a frozen core, and on our test molecules r²SCAN's 2p shifts of Al, Si, P and S were on average 6 to 7% larger than all-electron PySCF's, by up to 0.6 eV, and some metals' were off by as large a share or more. A small shift whose initial- and final-state parts nearly cancel can be off by a larger one. A member with unlike atoms of an element gives the sort that its note names. Unless the quantity names an element, that atom can be of another element from one member to the next, as the one that binds comes first. Outside metals each face has its own zero, its vacuum level, so a change of binding energy between faces includes that of their potentials, and spectra wouldn't show it as it stands. Members can differ in their site and coverage, and their own records have the known errors."], "members": [{"member": "α-cristobalite SiO₂(101) with 4.9 single silanols per nm²", "note": "1s of C in MeCHO (which has no bond to the surface), bonded to H, O and C; its own record has a doubt; its sort is unchecked against measurements. Its energy was slow to settle, probably as electrons drifted into a level that the hole pulls down, so every functional's value may include some or all of that transfer. Its values, but for PBEsol's, are from a second start, which stops sooner, with less transfer of electrons, and where a transfer is real the first may be the better.", "HSE06": 294.52, "PBEsol": 294.15}, {"member": "hydroxylated anatase TiO₂(001), with 4.7 terminal OH per nm²", "note": "1s of C in MeCHO, bonded to H, O and C; its own record has a doubt. Its energy was slow to settle, probably as electrons drifted into a level that the hole pulls down, so every functional's value may include some or all of that transfer.", "HSE06": 293.74, "PBEsol": 293.21}, {"member": "hydroxylated monoclinic ZrO₂(-111), with 4.5 bridging OH per nm²", "note": "1s of C in MeCHO, bonded to H, O and C, and to O of the surface; its sort is unchecked against measurements", "r²SCAN": 292.5, "HSE06": 292.62, "PBEsol": 292.44}, {"member": "hydroxylated monoclinic HfO₂(-111), with 2.3 terminal OH and 2.3 bridging OH per nm²", "note": "1s of C in MeCHO, bonded to H, O and C, and to O of the surface; its sort is unchecked against measurements", "r²SCAN": 292.42, "HSE06": 292.52, "PBEsol": 292.38}]}, {"quantity": "shift from free MeCHO's C bonded to H, O and C, in eV", "methods_and_checks": ["Plane-wave PAW DFT in VASP 6.6.1, as the difference of total energies with and without a core hole, corrected on a surface for the hole's periodic images. Each functional takes the same structure, which r²SCAN+rVV10 in our DFT code relaxed, mostly from a learned potential's proposal. Each element's binding energies are tied to one measured line, so the functionals' agreement on their size shows little, and it's their changes between members that test them. The runs have a frozen core, and on our test molecules r²SCAN's 2p shifts of Al, Si, P and S were on average 6 to 7% larger than all-electron PySCF's, by up to 0.6 eV, and some metals' were off by as large a share or more. A small shift whose initial- and final-state parts nearly cancel can be off by a larger one. A member with unlike atoms of an element gives the sort that its note names. Unless the quantity names an element, that atom can be of another element from one member to the next, as the one that binds comes first. Outside metals each face has its own zero, its vacuum level, so a change of binding energy between faces includes that of their potentials, and spectra wouldn't show it as it stands. Members can differ in their site and coverage, and their own records have the known errors."], "members": [{"member": "α-cristobalite SiO₂(101) with 4.9 single silanols per nm²", "note": "1s of C in MeCHO (which has no bond to the surface), bonded to H, O and C; counted from free MeCHO's C bonded to H, O and C; its own record has a doubt; its sort is unchecked against measurements. Its energy was slow to settle, probably as electrons drifted into a level that the hole pulls down, so every functional's value may include some or all of that transfer. Its values, but for PBEsol's, are from a second start, which stops sooner, with less transfer of electrons, and where a transfer is real the first may be the better.", "HSE06": 0.35, "PBEsol": 0.12}, {"member": "hydroxylated anatase TiO₂(001), with 4.7 terminal OH per nm²", "note": "1s of C in MeCHO, bonded to H, O and C; counted from free MeCHO's C bonded to H, O and C; its own record has a doubt. Its energy was slow to settle, probably as electrons drifted into a level that the hole pulls down, so every functional's value may include some or all of that transfer.", "HSE06": -0.43, "PBEsol": -0.81}, {"member": "hydroxylated monoclinic ZrO₂(-111), with 4.5 bridging OH per nm²", "note": "1s of C in MeCHO, bonded to H, O and C, and to O of the surface; counted from free MeCHO's C bonded to H, O and C; its sort is unchecked against measurements", "r²SCAN": -1.56, "HSE06": -1.54, "PBEsol": -1.58}, {"member": "hydroxylated monoclinic HfO₂(-111), with 2.3 terminal OH and 2.3 bridging OH per nm²", "note": "1s of C in MeCHO, bonded to H, O and C, and to O of the surface; counted from free MeCHO's C bonded to H, O and C; its sort is unchecked against measurements", "r²SCAN": -1.64, "HSE06": -1.65, "PBEsol": -1.65}]}, {"quantity": "shift from free MeCHO's C bonded to 3 H and C, in eV", "methods_and_checks": ["Plane-wave PAW DFT in VASP 6.6.1, as the difference of total energies with and without a core hole, corrected on a surface for the hole's periodic images. Each functional takes the same structure, which r²SCAN+rVV10 in our DFT code relaxed, mostly from a learned potential's proposal. Each element's binding energies are tied to one measured line, so the functionals' agreement on their size shows little, and it's their changes between members that test them. The runs have a frozen core, and on our test molecules r²SCAN's 2p shifts of Al, Si, P and S were on average 6 to 7% larger than all-electron PySCF's, by up to 0.6 eV, and some metals' were off by as large a share or more. A small shift whose initial- and final-state parts nearly cancel can be off by a larger one. A member with unlike atoms of an element gives the sort that its note names. Unless the quantity names an element, that atom can be of another element from one member to the next, as the one that binds comes first. Outside metals each face has its own zero, its vacuum level, so a change of binding energy between faces includes that of their potentials, and spectra wouldn't show it as it stands. Members can differ in their site and coverage, and their own records have the known errors."], "members": [{"member": "α-cristobalite SiO₂(101) with 4.9 single silanols per nm²", "note": "1s of C in MeCHO (which has no bond to the surface), bonded to 3 H and C; counted from free MeCHO's C bonded to 3 H and C; its sort is unchecked against measurements", "r²SCAN": -0.03, "HSE06": -0.03, "PBEsol": -0.09}, {"member": "hydroxylated anatase TiO₂(001), with 4.7 terminal OH per nm²", "note": "1s of C in MeCHO, bonded to 3 H and C; counted from free MeCHO's C bonded to 3 H and C", "r²SCAN": -0.23, "HSE06": -0.2, "PBEsol": -0.32}, {"member": "hydroxylated monoclinic ZrO₂(-111), with 4.5 bridging OH per nm²", "note": "1s of C in MeCHO, bonded to 3 H and C; counted from free MeCHO's C bonded to 3 H and C; its sort is unchecked against measurements", "r²SCAN": -1.58, "HSE06": -1.57, "PBEsol": -1.58}, {"member": "hydroxylated monoclinic HfO₂(-111), with 2.3 terminal OH and 2.3 bridging OH per nm²", "note": "1s of C in MeCHO, bonded to 3 H and C; counted from free MeCHO's C bonded to 3 H and C; its sort is unchecked against measurements", "r²SCAN": -1.88, "HSE06": -1.89, "PBEsol": -1.9}], "agreement": {"all methods": {"on_each_member's_sign": {"agree": 3, "disagree": 0, "too_close_to_tell": 1}, "on_each_pair's_order": {"agree": 6, "disagree": 0}}, "HSE06 against r²SCAN": {"on_each_member's_sign": {"agree": 3, "disagree": 0, "too_close_to_tell": 1}, "on_each_pair's_order": {"agree": 6, "disagree": 0}, "mean_difference": 0.0075, "mean_absolute_difference_as_percent_of_the_mean_size": 1.3, "mean_absolute_difference_in_changes_between_members_as_percent_of_their_mean_size": 1.9}, "PBEsol against r²SCAN": {"on_each_member's_sign": {"agree": 3, "disagree": 0, "too_close_to_tell": 1}, "on_each_pair's_order": {"agree": 6, "disagree": 0}, "mean_difference": -0.0425, "mean_absolute_difference_as_percent_of_the_mean_size": 4.6, "mean_absolute_difference_in_changes_between_members_as_percent_of_their_mean_size": 4.5}}}, {"quantity": "shift from the substrate's own line, of a surface atom that the species has changed, in eV", "methods_and_checks": ["Plane-wave PAW DFT in VASP 6.6.1, as the difference of total energies with and without a core hole, corrected on a surface for the hole's periodic images. Each functional takes the same structure, which r²SCAN+rVV10 in our DFT code relaxed, mostly from a learned potential's proposal. Each element's binding energies are tied to one measured line, so the functionals' agreement on their size shows little, and it's their changes between members that test them. The runs have a frozen core, and on our test molecules r²SCAN's 2p shifts of Al, Si, P and S were on average 6 to 7% larger than all-electron PySCF's, by up to 0.6 eV, and some metals' were off by as large a share or more. A small shift whose initial- and final-state parts nearly cancel can be off by a larger one. A member with unlike atoms of an element gives the sort that its note names. Unless the quantity names an element, that atom can be of another element from one member to the next, as the one that binds comes first. Outside metals each face has its own zero, its vacuum level, so a change of binding energy between faces includes that of their potentials, and spectra wouldn't show it as it stands. Members can differ in their site and coverage, and their own records have the known errors."], "members": [{"member": "hydroxylated anatase TiO₂(001), with 4.7 terminal OH per nm²", "note": "2p3/2 of surface Ti bonded to 5 O, and to O of the species", "r²SCAN": -0.05, "PBEsol": -0.03}, {"member": "hydroxylated monoclinic ZrO₂(-111), with 4.5 bridging OH per nm²", "note": "3d5/2 of surface Zr bonded to 6 O, and to O of the species; its sort is unchecked against measurements", "r²SCAN": -0.05, "HSE06": -0.04, "PBEsol": -0.04}, {"member": "hydroxylated monoclinic HfO₂(-111), with 2.3 terminal OH and 2.3 bridging OH per nm²", "note": "4f7/2 of surface Hf bonded to 5 O, and to O of the species; its sort is unchecked against measurements", "r²SCAN": -0.11, "HSE06": -0.09, "PBEsol": -0.11}]}]}